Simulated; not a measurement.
{"material": "amorphous Al₀.₉Y₀.₁O₀.₉₁N₀.₃₉ on GaN", "family": "amorphous insulators on GaN and silicon carbide", "design": {"channel": "GaN", "host": "Al", "guest": "Y", "share": 0.1, "nitrogen": 0.3}, "what": "one periodic stack of amorphous Al₀.₉Y₀.₁O₀.₉₁N₀.₃₉ and GaN(0001), with two interfaces", "formula": "Al54Ga120Y6H18N146O60", "method": "Quenched from the melt with the learned potential PET-MAD, and partly relaxed in r²SCAN with the channel's inner planes held. The barriers use this stack's line-up, HSE06 edges for the channel, and dielectric-dependent PBE0 edges for the vibrating glass. The channel is two mirrored halves, whose backs are capped with hydrogen and face each other across a gap.", "check_against_measurements": {"summary": "Barriers for holes were compared with 18 photoemission values from three groups, mostly of simple oxides on GaN. A change of insulator within one group's values was 0.63 eV off, against 1.03 eV for predicting no change, but among the metal oxides alone it was hardly better than predicting no change. Barriers for electrons failed the same check (1.6 eV off, no better than no change), and oxynitrides, the interface's own dipole and the other properties are unchecked.", "properties": {"barrier for holes": {"bar": "missed, with an error in a change of 0.63 eV, where 0.5 was allowed and predicting no change gives 1.03", "least_change_taken_as_resolved": "0.65 eV"}}, "failed": {"barrier for electrons": "an error in a change of 1.63 eV, against a bar of 0.50 and 1.60 for predicting no change"}}, "known_limit": "Against 12 measured cases on GaN and SiC, ten of this method's conduction edges were within about 0.8 eV, as often high as low. MgO's was about 3 eV too low, and that of an oxide of Al and Ti 1.5 eV too high. So a change in the barrier for electrons between insulators was no better than predicting none.", "caveats": ["By our own rule, a cell is partly crystallised if its cations' strongest Bragg peak is over half a perfect crystal's. Glassy ones have 0.15 to 0.4 of it, and some lie between.", "The hybrid's gaps of these glasses can miss those of real films by about 2 eV either way. Silica's is 9.9 eV against a measured 8.9 (Afanas'ev and Stesmans, 2000), and MgO's barriers on GaN are 2.3 eV for holes and 0.1 for electrons, against a measured 1.2 and 2.8 (Supardan and colleagues, 2019)."], "against_photoemission": "This very pair wasn't compared. In the check's Al₂O₃ on GaN, the insulator's conduction edge over the channel's valence edge is 0.13 eV above the median of 3 series of measurements (whose values span 0.8 eV), and the barrier for holes is within 0.1 eV of the median of 2 series of measurements (whose values span 0.8 eV). Nitrogen moves the valence edge, and this design may miss by another amount.", "quench_ps": 13.8, "partly_crystallised": false, "strongest_bragg_peak_of_the_cations": 0.249, "barriers_ev": {"electrons": 2.103, "holes": -0.013}, "r2scan_gap_at_one_k_point_ev": 1.129, "largest_force_left_ev_angstrom": 0.1, "structure_from_learned_potential": {"lattice_angstrom": [[9.567, 5.524, 0.0], [-9.567, 5.524, 0.0], [0.0, 0.0, 47.777]], "sites_fractional": [["Ga", 0.0072, 0.5008, 0.5897], ["Ga", 0.1695, 0.8358, 0.5804], ["Ga", 0.9981, 0.0042, 0.5855], ["Ga", 0.1701, 0.341, 0.5849], ["Ga", 0.3379, 0.6693, 0.5892], ["Ga", 0.333, 0.1721, 0.5868], ["Ga", 0.5041, 0.5002, 0.5892], ["Ga", 0.6676, 0.835, 0.5877], ["Ga", 0.5004, 0.9995, 0.5858], ["Ga", 0.658, 0.3298, 0.5869], ["Ga", 0.8428, 0.6761, 0.589], ["Ga", 0.8375, 0.1718, 0.5871], ["N", 0.1695, 0.6687, 0.5743], ["N", 0.3345, 0.0056, 0.5736], ["N", 0.1663, 0.1695, 0.5736], ["N", 0.3377, 0.5052, 0.5735], ["N", 0.4997, 0.8334, 0.573], ["N", 0.4973, 0.3322, 0.5725], ["N", 0.673, 0.669, 0.5751], ["N", 0.8339, 0.004, 0.5731], ["N", 0.6683, 0.1677, 0.5745], ["N", 0.8349, 0.5015, 0.5767], ["N", 0.0039, 0.84, 0.5734], ["N", 0.0014, 0.3363, 0.573], ["Ga", 0.1673, 0.6645, 0.5326], ["Ga", 0.3352, 0.0025, 0.5319], ["Ga", 0.1669, 0.1672, 0.5325], ["Ga", 0.335, 0.5014, 0.533], ["Ga", 0.4998, 0.8323, 0.5328], ["Ga", 0.4999, 0.3341, 0.5325], ["Ga", 0.667, 0.6665, 0.5338], ["Ga", 0.8324, 0.0003, 0.5326], ["Ga", 0.6675, 0.1672, 0.533], ["Ga", 0.8337, 0.5003, 0.5342], ["Ga", 0.9984, 0.8336, 0.5318], ["Ga", 0.9999, 0.3335, 0.5325], ["N", 0.0, 0.5, 0.5195], ["N", 0.1667, 0.8333, 0.5195], ["N", 0.0, 0.0, 0.5195], ["N", 0.1667, 0.3333, 0.5195], ["N", 0.3333, 0.6667, 0.5195], ["N", 0.3333, 0.1667, 0.5195], ["N", 0.5, 0.5, 0.5195], ["N", 0.6667, 0.8333, 0.5195], ["N", 0.5, 0.0, 0.5195], ["N", 0.6667, 0.3333, 0.5195], ["N", 0.8333, 0.6667, 0.5195], ["N", 0.8333, 0.1667, 0.5195], ["Ga", 0.0, 0.5, 0.4785], ["Ga", 0.1667, 0.8333, 0.4785], ["Ga", 0.0, 0.0, 0.4785], ["Ga", 0.1667, 0.3333, 0.4785], ["Ga", 0.3333, 0.6667, 0.4785], ["Ga", 0.3333, 0.1667, 0.4785], ["Ga", 0.5, 0.5, 0.4785], ["Ga", 0.6667, 0.8333, 0.4785], ["Ga", 0.5, 0.0, 0.4785], ["Ga", 0.6667, 0.3333, 0.4785], ["Ga", 0.8333, 0.6667, 0.4785], ["Ga", 0.8333, 0.1667, 0.4785], ["N", 0.1667, 0.6667, 0.4651], ["N", 0.3333, 1.0, 0.4651], ["N", 0.1667, 0.1667, 0.4651], ["N", 0.3333, 0.5, 0.4651], ["N", 0.5, 0.8333, 0.4651], ["N", 0.5, 0.3333, 0.4651], ["N", 0.6667, 0.6667, 0.4651], ["N", 0.8333, 1.0, 0.4651], ["N", 0.6667, 0.1667, 0.4651], ["N", 0.8333, 0.5, 0.4651], ["N", 0.0, 0.8333, 0.4651], ["N", 1.0, 0.3333, 0.4651], ["Ga", 0.1667, 0.6667, 0.4242], ["Ga", 0.3333, 1.0, 0.4242], ["Ga", 0.1667, 0.1667, 0.4242], ["Ga", 0.3333, 0.5, 0.4242], ["Ga", 0.5, 0.8333, 0.4242], ["Ga", 0.5, 0.3333, 0.4242], ["Ga", 0.6667, 0.6667, 0.4242], ["Ga", 0.8333, 1.0, 0.4242], ["Ga", 0.6667, 0.1667, 0.4242], ["Ga", 0.8333, 0.5, 0.4242], ["Ga", 0.0, 0.8333, 0.4242], ["Ga", 1.0, 0.3333, 0.4242], ["N", 0.0, 0.5, 0.4108], ["N", 0.1667, 0.8333, 0.4108], ["N", 0.0, 0.0, 0.4108], ["N", 0.1667, 0.3333, 0.4108], ["N", 0.3333, 0.6667, 0.4108], ["N", 0.3333, 0.1667, 0.4108], ["N", 0.5, 0.5, 0.4108], ["N", 0.6667, 0.8333, 0.4108], ["N", 0.5, 0.0, 0.4108], ["N", 0.6667, 0.3333, 0.4108], ["N", 0.8333, 0.6667, 0.4108], ["N", 0.8333, 0.1667, 0.4108], ["Ga", 0.0, 0.5, 0.3698], ["Ga", 0.1667, 0.8333, 0.3698], ["Ga", 0.0, 0.0, 0.3698], ["Ga", 0.1667, 0.3333, 0.3698], ["Ga", 0.3333, 0.6667, 0.3698], ["Ga", 0.3333, 0.1667, 0.3698], ["Ga", 0.5, 0.5, 0.3698], ["Ga", 0.6667, 0.8333, 0.3698], ["Ga", 0.5, 0.0, 0.3698], ["Ga", 0.6667, 0.3333, 0.3698], ["Ga", 0.8333, 0.6667, 0.3698], ["Ga", 0.8333, 0.1667, 0.3698], ["N", 0.1667, 0.6667, 0.3564], ["N", 0.3333, 1.0, 0.3564], ["N", 0.1667, 0.1667, 0.3564], ["N", 0.3333, 0.5, 0.3564], ["N", 0.5, 0.8333, 0.3564], ["N", 0.5, 0.3333, 0.3564], ["N", 0.6667, 0.6667, 0.3564], ["N", 0.8333, 1.0, 0.3564], ["N", 0.6667, 0.1667, 0.3564], ["N", 0.8333, 0.5, 0.3564], ["N", 0.0, 0.8333, 0.3564], ["N", 1.0, 0.3333, 0.3564], ["H", 0.3333, 1.0, 0.3351], ["H", 0.1667, 0.1667, 0.3351], ["H", 0.3333, 0.5, 0.3351], ["H", 0.5, 0.8333, 0.3351], ["H", 0.6667, 0.6667, 0.3351], ["H", 0.6667, 0.1667, 0.3351], ["H", 0.8333, 0.5, 0.3351], ["H", 0.0, 0.8333, 0.3351], ["H", 1.0, 0.3333, 0.3351], ["Ga", 0.0058, 0.5045, 0.9999], ["Ga", 0.1622, 0.8317, 0.9973], ["Ga", 0.0048, 0.0039, 0.9994], ["Ga", 0.1716, 0.336, 0.0009], ["Ga", 0.3328, 0.6661, 0.9999], ["Ga", 0.3396, 0.1714, 0.007], ["Ga", 0.506, 0.5041, 0.9978], ["Ga", 0.6694, 0.8355, 0.0028], ["Ga", 0.5042, 0.0019, 0.0007], ["Ga", 0.6753, 0.3368, 0.9959], ["Ga", 0.8346, 0.6669, 0.0017], ["Ga", 0.8381, 0.1747, 0.9989], ["N", 0.1691, 0.6713, 0.0132], ["N", 0.3326, 0.9986, 0.0117], ["N", 0.1713, 0.1691, 0.0142], ["N", 0.3377, 0.5021, 0.0135], ["N", 0.499, 0.8337, 0.0139], ["N", 0.5091, 0.3369, 0.0127], ["N", 0.6681, 0.6681, 0.0144], ["N", 0.838, 0.0062, 0.0136], ["N", 0.6682, 0.1701, 0.0129], ["N", 0.8369, 0.499, 0.0132], ["N", 0.0025, 0.8366, 0.0132], ["N", 0.0056, 0.3375, 0.0132], ["Ga", 0.1668, 0.6671, 0.054], ["Ga", 0.3327, 0.9974, 0.0546], ["Ga", 0.1654, 0.1668, 0.0553], ["Ga", 0.3346, 0.5006, 0.0541], ["Ga", 0.4994, 0.8329, 0.0547], ["Ga", 0.5042, 0.3365, 0.0544], ["Ga", 0.6666, 0.6665, 0.0547], ["Ga", 0.8343, 0.0015, 0.0543], ["Ga", 0.6675, 0.1681, 0.0538], ["Ga", 0.8336, 0.499, 0.054], ["Ga", 0.0006, 0.8338, 0.0541], ["Ga", 0.0003, 0.3338, 0.0542], ["N", 0.0, 0.5, 0.0678], ["N", 0.1667, 0.8333, 0.0678], ["N", 0.0, 0.0, 0.0678], ["N", 0.1667, 0.3333, 0.0678], ["N", 0.3333, 0.6667, 0.0678], ["N", 0.3333, 0.1667, 0.0678], ["N", 0.5, 0.5, 0.0678], ["N", 0.6667, 0.8333, 0.0678], ["N", 0.5, 0.0, 0.0678], ["N", 0.6667, 0.3333, 0.0678], ["N", 0.8333, 0.6667, 0.0678], ["N", 0.8333, 0.1667, 0.0678], ["Ga", 0.0, 0.5, 0.1087], ["Ga", 0.1667, 0.8333, 0.1087], ["Ga", 0.0, 0.0, 0.1087], ["Ga", 0.1667, 0.3333, 0.1087], ["Ga", 0.3333, 0.6667, 0.1087], ["Ga", 0.3333, 0.1667, 0.1087], ["Ga", 0.5, 0.5, 0.1087], ["Ga", 0.6667, 0.8333, 0.1087], ["Ga", 0.5, 0.0, 0.1087], ["Ga", 0.6667, 0.3333, 0.1087], ["Ga", 0.8333, 0.6667, 0.1087], ["Ga", 0.8333, 0.1667, 0.1087], ["N", 0.1667, 0.6667, 0.1221], ["N", 0.3333, 1.0, 0.1221], ["N", 0.1667, 0.1667, 0.1221], ["N", 0.3333, 0.5, 0.1221], ["N", 0.5, 0.8333, 0.1221], ["N", 0.5, 0.3333, 0.1221], ["N", 0.6667, 0.6667, 0.1221], ["N", 0.8333, 1.0, 0.1221], ["N", 0.6667, 0.1667, 0.1221], ["N", 0.8333, 0.5, 0.1221], ["N", 0.0, 0.8333, 0.1221], ["N", 1.0, 0.3333, 0.1221], ["Ga", 0.1667, 0.6667, 0.1631], ["Ga", 0.3333, 1.0, 0.1631], ["Ga", 0.1667, 0.1667, 0.1631], ["Ga", 0.3333, 0.5, 0.1631], ["Ga", 0.5, 0.8333, 0.1631], ["Ga", 0.5, 0.3333, 0.1631], ["Ga", 0.6667, 0.6667, 0.1631], ["Ga", 0.8333, 1.0, 0.1631], ["Ga", 0.6667, 0.1667, 0.1631], ["Ga", 0.8333, 0.5, 0.1631], ["Ga", 0.0, 0.8333, 0.1631], ["Ga", 1.0, 0.3333, 0.1631], ["N", 0.0, 0.5, 0.1765], ["N", 0.1667, 0.8333, 0.1765], ["N", 0.0, 0.0, 0.1765], ["N", 0.1667, 0.3333, 0.1765], ["N", 0.3333, 0.6667, 0.1765], ["N", 0.3333, 0.1667, 0.1765], ["N", 0.5, 0.5, 0.1765], ["N", 0.6667, 0.8333, 0.1765], ["N", 0.5, 0.0, 0.1765], ["N", 0.6667, 0.3333, 0.1765], ["N", 0.8333, 0.6667, 0.1765], ["N", 0.8333, 0.1667, 0.1765], ["Ga", 0.0, 0.5, 0.2174], ["Ga", 0.1667, 0.8333, 0.2174], ["Ga", 0.0, 0.0, 0.2174], ["Ga", 0.1667, 0.3333, 0.2174], ["Ga", 0.3333, 0.6667, 0.2174], ["Ga", 0.3333, 0.1667, 0.2174], ["Ga", 0.5, 0.5, 0.2174], ["Ga", 0.6667, 0.8333, 0.2174], ["Ga", 0.5, 0.0, 0.2174], ["Ga", 0.6667, 0.3333, 0.2174], ["Ga", 0.8333, 0.6667, 0.2174], ["Ga", 0.8333, 0.1667, 0.2174], ["N", 0.1667, 0.6667, 0.2308], ["N", 0.3333, 1.0, 0.2308], ["N", 0.1667, 0.1667, 0.2308], ["N", 0.3333, 0.5, 0.2308], ["N", 0.5, 0.8333, 0.2308], ["N", 0.5, 0.3333, 0.2308], ["N", 0.6667, 0.6667, 0.2308], ["N", 0.8333, 1.0, 0.2308], ["N", 0.6667, 0.1667, 0.2308], ["N", 0.8333, 0.5, 0.2308], ["N", 0.0, 0.8333, 0.2308], ["N", 1.0, 0.3333, 0.2308], ["H", 0.3333, 1.0, 0.2522], ["H", 0.1667, 0.1667, 0.2522], ["H", 0.3333, 0.5, 0.2522], ["H", 0.5, 0.8333, 0.2522], ["H", 0.6667, 0.6667, 0.2522], ["H", 0.6667, 0.1667, 0.2522], ["H", 0.8333, 0.5, 0.2522], ["H", 0.0, 0.8333, 0.2522], ["H", 1.0, 0.3333, 0.2522], ["O", 0.4811, 0.081, 0.8186], ["Al", 0.01, 0.5899, 0.8835], ["Al", 0.3267, 0.6548, 0.9002], ["O", 0.3005, 0.4897, 0.9126], ["Al", 0.5213, 0.9708, 0.8944], ["Al", 0.1695, 0.6744, 0.944], ["Al", 0.0843, 0.1743, 0.7469], ["N", 0.8951, 0.1725, 0.7579], ["N", 0.9882, 0.7573, 0.8877], ["O", 0.5734, 0.9485, 0.7712], ["N", 0.8312, 0.1805, 0.9588], ["O", 0.7313, 0.6176, 0.9146], ["Al", 0.3949, 0.9843, 0.6554], ["O", 0.6436, 0.8708, 0.7213], ["O", 0.9949, 0.0224, 0.6253], ["O", 0.4363, 0.3728, 0.6775], ["Al", 0.6484, 0.9884, 0.6962], ["N", 0.9917, 0.7589, 0.7393], ["Al", 0.2232, 0.323, 0.8947], ["O", 0.5078, 0.5319, 0.7244], ["O", 0.1371, 0.2811, 0.8618], ["Al", 0.3474, 0.4982, 0.9489], ["Al", 0.3756, 0.785, 0.8457], ["Al", 0.2647, 0.338, 0.6896], ["O", 0.7188, 0.2609, 0.785], ["N", 0.5383, 0.9204, 0.8589], ["Al", 0.4225, 0.3582, 0.7405], ["Al", 0.8928, 0.4588, 0.6989], ["Al", 0.3735, 0.158, 0.8964], ["Al", 0.456, 0.5517, 0.8551], ["O", 0.2551, 0.8479, 0.8483], ["N", 0.0188, 0.4855, 0.6284], ["O", 0.4563, 0.636, 0.7712], ["O", 0.8251, 0.9416, 0.9175], ["O", 0.0365, 0.2118, 0.9116], ["O", 0.5011, 0.9106, 0.6722], ["Al", 0.3575, 0.5094, 0.6403], ["O", 0.9652, 0.0207, 0.725], ["O", 0.1377, 0.8043, 0.9587], ["Y", 0.6825, 0.0919, 0.8232], ["O", 0.276, 0.4916, 0.6738], ["N", 0.7159, 0.4018, 0.6844], ["Al", 0.7359, 0.9694, 0.7541], ["Al", 0.73, 0.2816, 0.8881], ["N", 0.4, 0.372, 0.8667], ["N", 0.6371, 0.1234, 0.7212], ["O", 0.0285, 0.4913, 0.7878], ["N", 0.3342, 0.6654, 0.9593], ["O", 0.4411, 0.5341, 0.8191], ["Al", 0.0088, 0.3264, 0.6461], ["Y", 0.822, 0.4836, 0.6429], ["O", 0.5297, 0.3166, 0.7221], ["O", 0.0394, 0.5803, 0.8431], ["Al", 0.7818, 0.2576, 0.7502], ["Al", 0.6015, 0.4743, 0.6994], ["Al", 0.8519, 0.0873, 0.8975], ["O", 0.1986, 0.3364, 0.962], ["Al", 0.8305, 0.0101, 0.9512], ["Al", 0.3271, 0.0272, 0.8365], ["O", 0.7472, 0.5185, 0.8594], ["Y", 0.1728, 0.6197, 0.6621], ["N", 0.9823, 0.6387, 0.6803], ["Al", 0.9236, 0.7321, 0.7038], ["Al", 0.6682, 0.5118, 0.9449], ["Al", 0.5705, 0.3761, 0.8583], ["Al", 0.191, 0.8723, 0.8831], ["N", 0.484, 0.4672, 0.6272], ["Al", 0.1202, 0.1803, 0.9407], ["O", 0.6672, 0.8636, 0.964], ["O", 0.3188, 0.1714, 0.8146], ["N", 0.3545, 0.6685, 0.629], ["O", 0.5575, 0.2712, 0.8887], ["Al", 0.4836, 0.0285, 0.7498], ["O", 0.9266, 0.2494, 0.8188], ["O", 0.9813, 0.8816, 0.6794], ["N", 0.6891, 0.1175, 0.908], ["O", 0.7388, 0.6633, 0.705], ["Y", 0.8275, 0.432, 0.8214], ["O", 0.6237, 0.3155, 0.6252], ["N", 0.0013, 0.02, 0.9603], ["Al", 0.9553, 0.6022, 0.764], ["O", 0.0775, 0.1014, 0.8261], ["O", 0.3711, 0.9921, 0.9028], ["O", 0.2461, 0.2866, 0.7261], ["N", 0.1734, 0.3088, 0.7811], ["O", 0.9115, 0.7046, 0.6266], ["O", 0.3082, 0.1684, 0.6268], ["O", 0.731, 0.2609, 0.8518], ["Al", 0.1685, 0.1422, 0.7951], ["O", 0.4466, 0.148, 0.7653], ["Al", 0.1542, 0.1704, 0.6378], ["O", 0.4642, 0.1497, 0.6696], ["O", 0.3578, 0.6353, 0.8645], ["O", 0.2677, 0.2112, 0.9178], ["Al", 0.0309, 0.792, 0.6551], ["O", 0.9775, 0.386, 0.679], ["O", 0.1705, 0.336, 0.6251], ["O", 0.1121, 0.7497, 0.7848], ["N", 0.8908, 0.4255, 0.9031], ["O", 0.8184, 0.5728, 0.7871], ["O", 0.8688, 0.1807, 0.6272], ["N", 0.5062, 0.4995, 0.9588], ["Al", 0.3523, 0.4645, 0.7873], ["Al", 0.2447, 0.2101, 0.8479], ["Al", 0.9399, 0.8861, 0.7521], ["N", 0.1112, 0.0219, 0.7664], ["O", 0.8082, 0.0188, 0.6763], ["Al", 0.6402, 0.7099, 0.73], ["N", 0.2531, 0.0681, 0.867], ["O", 0.4645, 0.3996, 0.7756], ["O", 0.6288, 0.8322, 0.8156], ["O", 0.214, 0.8555, 0.6524], ["Al", 0.5017, 0.8282, 0.9499], ["N", 0.1819, 0.688, 0.9043], ["O", 0.8858, 0.4423, 0.737], ["Y", 0.9337, 0.8079, 0.9327], ["Al", 0.787, 0.663, 0.88], ["O", 0.6456, 0.6948, 0.8631], ["O", 0.3169, 0.8997, 0.741], ["N", 0.1085, 0.1937, 0.6727], ["Al", 0.474, 0.3073, 0.6445], ["Al", 0.0069, 0.3125, 0.7863], ["Y", 0.6498, 0.6159, 0.7949], ["N", 0.827, 0.0374, 0.8602], ["Al", 0.1693, 0.8815, 0.7572], ["Al", 0.5825, 0.2295, 0.6987], ["Al", 0.8846, 0.3844, 0.9405], ["Al", 0.5098, 0.8388, 0.6377], ["Al", 0.1366, 0.6482, 0.8105], ["O", 0.4677, 0.968, 0.6235], ["O", 0.0273, 0.5141, 0.96], ["Al", 0.4891, 0.7829, 0.7907], ["O", 0.591, 0.3715, 0.8211], ["O", 0.5155, 0.9947, 0.9606], ["N", 0.695, 0.3417, 0.9546], ["Al", 0.9722, 0.0345, 0.6888], ["N", 0.7551, 0.8089, 0.7616], ["O", 0.3277, 0.725, 0.8105], ["O", 0.8173, 0.6474, 0.9639], ["Al", 0.6589, 0.1516, 0.9454], ["Al", 0.8281, 0.0102, 0.6389], ["Al", 0.982, 0.1664, 0.8428], ["O", 0.4808, 0.8105, 0.9133], ["Al", 0.5, 0.2315, 0.7971], ["Al", 0.6713, 0.8647, 0.8532], ["N", 0.6745, 0.8666, 0.6259]]}, "structure_after_r2scan": {"lattice_angstrom": [[9.567, 5.524, 0.0], [-9.567, 5.524, 0.0], [0.0, 0.0, 47.777]], "sites_fractional": [["Ga", 0.0072, 0.4982, 0.5909], ["Ga", 0.169, 0.8346, 0.5816], ["Ga", 0.9965, 0.0019, 0.5854], ["Ga", 0.1699, 0.3395, 0.585], ["Ga", 0.3369, 0.668, 0.5894], ["Ga", 0.3317, 0.1706, 0.587], ["Ga", 0.5034, 0.4989, 0.5897], ["Ga", 0.6662, 0.8337, 0.5879], ["Ga", 0.4998, 0.9984, 0.5861], ["Ga", 0.6568, 0.3284, 0.5873], ["Ga", 0.8418, 0.6733, 0.5893], ["Ga", 0.8381, 0.1712, 0.5877], ["N", 0.1681, 0.6673, 0.5746], ["N", 0.3338, 0.0043, 0.5737], ["N", 0.1654, 0.168, 0.5736], ["N", 0.337, 0.5041, 0.5735], ["N", 0.4987, 0.8325, 0.573], ["N", 0.4963, 0.331, 0.5726], ["N", 0.6729, 0.6679, 0.5751], ["N", 0.833, 0.0031, 0.5731], ["N", 0.6685, 0.1667, 0.5747], ["N", 0.8346, 0.4993, 0.5768], ["N", 0.0033, 0.8381, 0.5735], ["N", 0.0014, 0.3348, 0.5732], ["Ga", 0.1672, 0.6644, 0.5331], ["Ga", 0.3348, 0.0022, 0.5323], ["Ga", 0.1668, 0.1673, 0.5327], ["Ga", 0.335, 0.5014, 0.5332], ["Ga", 0.4997, 0.8322, 0.533], ["Ga", 0.4997, 0.334, 0.5327], ["Ga", 0.6671, 0.6664, 0.5341], ["Ga", 0.8322, 0.0004, 0.5328], ["Ga", 0.6676, 0.1671, 0.5333], ["Ga", 0.8338, 0.4999, 0.5346], ["Ga", 0.9986, 0.8334, 0.5322], ["Ga", 0.9998, 0.3335, 0.5329], ["N", 0.0, 0.5, 0.5195], ["N", 0.1667, 0.8333, 0.5195], ["N", 0.0, 0.0, 0.5195], ["N", 0.1667, 0.3333, 0.5195], ["N", 0.3333, 0.6667, 0.5195], ["N", 0.3333, 0.1667, 0.5195], ["N", 0.5, 0.5, 0.5195], ["N", 0.6667, 0.8333, 0.5195], ["N", 0.5, 0.0, 0.5195], ["N", 0.6667, 0.3333, 0.5195], ["N", 0.8333, 0.6667, 0.5195], ["N", 0.8333, 0.1667, 0.5195], ["Ga", 0.0, 0.5, 0.4785], ["Ga", 0.1667, 0.8333, 0.4785], ["Ga", 0.0, 0.0, 0.4785], ["Ga", 0.1667, 0.3333, 0.4785], ["Ga", 0.3333, 0.6667, 0.4785], ["Ga", 0.3333, 0.1667, 0.4785], ["Ga", 0.5, 0.5, 0.4785], ["Ga", 0.6667, 0.8333, 0.4785], ["Ga", 0.5, 0.0, 0.4785], ["Ga", 0.6667, 0.3333, 0.4785], ["Ga", 0.8333, 0.6667, 0.4785], ["Ga", 0.8333, 0.1667, 0.4785], ["N", 0.1667, 0.6667, 0.4651], ["N", 0.3333, 1.0, 0.4651], ["N", 0.1667, 0.1667, 0.4651], ["N", 0.3333, 0.5, 0.4651], ["N", 0.5, 0.8333, 0.4651], ["N", 0.5, 0.3333, 0.4651], ["N", 0.6667, 0.6667, 0.4651], ["N", 0.8333, 1.0, 0.4651], ["N", 0.6667, 0.1667, 0.4651], ["N", 0.8333, 0.5, 0.4651], ["N", 0.0, 0.8333, 0.4651], ["N", 1.0, 0.3333, 0.4651], ["Ga", 0.1667, 0.6667, 0.4242], ["Ga", 0.3333, 1.0, 0.4242], ["Ga", 0.1667, 0.1667, 0.4242], ["Ga", 0.3333, 0.5, 0.4242], ["Ga", 0.5, 0.8333, 0.4242], ["Ga", 0.5, 0.3333, 0.4242], ["Ga", 0.6667, 0.6667, 0.4242], ["Ga", 0.8333, 1.0, 0.4242], ["Ga", 0.6667, 0.1667, 0.4242], ["Ga", 0.8333, 0.5, 0.4242], ["Ga", 0.0, 0.8333, 0.4242], ["Ga", 1.0, 0.3333, 0.4242], ["N", 0.0, 0.5, 0.4108], ["N", 0.1667, 0.8333, 0.4108], ["N", 0.0, 0.0, 0.4108], ["N", 0.1667, 0.3333, 0.4108], ["N", 0.3333, 0.6667, 0.4108], ["N", 0.3333, 0.1667, 0.4108], ["N", 0.5, 0.5, 0.4108], ["N", 0.6667, 0.8333, 0.4108], ["N", 0.5, 0.0, 0.4108], ["N", 0.6667, 0.3333, 0.4108], ["N", 0.8333, 0.6667, 0.4108], ["N", 0.8333, 0.1667, 0.4108], ["Ga", 0.0, 0.5, 0.3698], ["Ga", 0.1667, 0.8333, 0.3698], ["Ga", 0.0, 0.0, 0.3698], ["Ga", 0.1667, 0.3333, 0.3698], ["Ga", 0.3333, 0.6667, 0.3698], ["Ga", 0.3333, 0.1667, 0.3698], ["Ga", 0.5, 0.5, 0.3698], ["Ga", 0.6667, 0.8333, 0.3698], ["Ga", 0.5, 0.0, 0.3698], ["Ga", 0.6667, 0.3333, 0.3698], ["Ga", 0.8333, 0.6667, 0.3698], ["Ga", 0.8333, 0.1667, 0.3698], ["N", 0.1667, 0.6667, 0.3564], ["N", 0.3333, 1.0, 0.3564], ["N", 0.1667, 0.1667, 0.3564], ["N", 0.3333, 0.5, 0.3564], ["N", 0.5, 0.8333, 0.3564], ["N", 0.5, 0.3333, 0.3564], ["N", 0.6667, 0.6667, 0.3564], ["N", 0.8333, 1.0, 0.3564], ["N", 0.6667, 0.1667, 0.3564], ["N", 0.8333, 0.5, 0.3564], ["N", 0.0, 0.8333, 0.3564], ["N", 1.0, 0.3333, 0.3564], ["H", 0.3333, 1.0, 0.3351], ["H", 0.1667, 0.1667, 0.3351], ["H", 0.3333, 0.5, 0.3351], ["H", 0.5, 0.8333, 0.3351], ["H", 0.6667, 0.6667, 0.3351], ["H", 0.6667, 0.1667, 0.3351], ["H", 0.8333, 0.5, 0.3351], ["H", 0.0, 0.8333, 0.3351], ["H", 1.0, 0.3333, 0.3351], ["Ga", 0.0013, 0.5003, 0.9998], ["Ga", 0.1579, 0.8273, 0.9973], ["Ga", 0.0004, 0.9996, 0.999], ["Ga", 0.1669, 0.3314, 0.0007], ["Ga", 0.3277, 0.6611, 0.9999], ["Ga", 0.3362, 0.1688, 0.0065], ["Ga", 0.5013, 0.4998, 0.9978], ["Ga", 0.665, 0.8317, 0.0027], ["Ga", 0.4997, 0.9974, 0.0006], ["Ga", 0.6709, 0.3323, 0.9959], ["Ga", 0.8302, 0.6625, 0.0011], ["Ga", 0.8333, 0.1704, 0.9986], ["N", 0.1649, 0.6671, 0.0134], ["N", 0.329, 0.9956, 0.0117], ["N", 0.1674, 0.1654, 0.0141], ["N", 0.3333, 0.4976, 0.0136], ["N", 0.4949, 0.8297, 0.014], ["N", 0.5059, 0.3337, 0.0129], ["N", 0.6647, 0.6651, 0.0142], ["N", 0.8338, 0.0023, 0.0136], ["N", 0.664, 0.1659, 0.0131], ["N", 0.8332, 0.4956, 0.0132], ["N", 0.9981, 0.8324, 0.0131], ["N", 0.0014, 0.3337, 0.0131], ["Ga", 0.1662, 0.6666, 0.054], ["Ga", 0.3323, 0.9972, 0.0543], ["Ga", 0.1651, 0.1665, 0.0551], ["Ga", 0.334, 0.5001, 0.054], ["Ga", 0.499, 0.8324, 0.0546], ["Ga", 0.5037, 0.3359, 0.0542], ["Ga", 0.6663, 0.6662, 0.0545], ["Ga", 0.8337, 0.0011, 0.0541], ["Ga", 0.667, 0.1677, 0.0537], ["Ga", 0.8332, 0.4988, 0.0538], ["Ga", 0.9998, 0.8332, 0.0538], ["Ga", 0.9998, 0.3335, 0.054], ["N", 0.0, 0.5, 0.0678], ["N", 0.1667, 0.8333, 0.0678], ["N", 0.0, 0.0, 0.0678], ["N", 0.1667, 0.3333, 0.0678], ["N", 0.3333, 0.6667, 0.0678], ["N", 0.3333, 0.1667, 0.0678], ["N", 0.5, 0.5, 0.0678], ["N", 0.6667, 0.8333, 0.0678], ["N", 0.5, 0.0, 0.0678], ["N", 0.6667, 0.3333, 0.0678], ["N", 0.8333, 0.6667, 0.0678], ["N", 0.8333, 0.1667, 0.0678], ["Ga", 0.0, 0.5, 0.1087], ["Ga", 0.1667, 0.8333, 0.1087], ["Ga", 0.0, 0.0, 0.1087], ["Ga", 0.1667, 0.3333, 0.1087], ["Ga", 0.3333, 0.6667, 0.1087], ["Ga", 0.3333, 0.1667, 0.1087], ["Ga", 0.5, 0.5, 0.1087], ["Ga", 0.6667, 0.8333, 0.1087], ["Ga", 0.5, 0.0, 0.1087], ["Ga", 0.6667, 0.3333, 0.1087], ["Ga", 0.8333, 0.6667, 0.1087], ["Ga", 0.8333, 0.1667, 0.1087], ["N", 0.1667, 0.6667, 0.1221], ["N", 0.3333, 1.0, 0.1221], ["N", 0.1667, 0.1667, 0.1221], ["N", 0.3333, 0.5, 0.1221], ["N", 0.5, 0.8333, 0.1221], ["N", 0.5, 0.3333, 0.1221], ["N", 0.6667, 0.6667, 0.1221], ["N", 0.8333, 1.0, 0.1221], ["N", 0.6667, 0.1667, 0.1221], ["N", 0.8333, 0.5, 0.1221], ["N", 0.0, 0.8333, 0.1221], ["N", 1.0, 0.3333, 0.1221], ["Ga", 0.1667, 0.6667, 0.1631], ["Ga", 0.3333, 1.0, 0.1631], ["Ga", 0.1667, 0.1667, 0.1631], ["Ga", 0.3333, 0.5, 0.1631], ["Ga", 0.5, 0.8333, 0.1631], ["Ga", 0.5, 0.3333, 0.1631], ["Ga", 0.6667, 0.6667, 0.1631], ["Ga", 0.8333, 1.0, 0.1631], ["Ga", 0.6667, 0.1667, 0.1631], ["Ga", 0.8333, 0.5, 0.1631], ["Ga", 0.0, 0.8333, 0.1631], ["Ga", 1.0, 0.3333, 0.1631], ["N", 0.0, 0.5, 0.1765], ["N", 0.1667, 0.8333, 0.1765], ["N", 0.0, 0.0, 0.1765], ["N", 0.1667, 0.3333, 0.1765], ["N", 0.3333, 0.6667, 0.1765], ["N", 0.3333, 0.1667, 0.1765], ["N", 0.5, 0.5, 0.1765], ["N", 0.6667, 0.8333, 0.1765], ["N", 0.5, 0.0, 0.1765], ["N", 0.6667, 0.3333, 0.1765], ["N", 0.8333, 0.6667, 0.1765], ["N", 0.8333, 0.1667, 0.1765], ["Ga", 0.0, 0.5, 0.2174], ["Ga", 0.1667, 0.8333, 0.2174], ["Ga", 0.0, 0.0, 0.2174], ["Ga", 0.1667, 0.3333, 0.2174], ["Ga", 0.3333, 0.6667, 0.2174], ["Ga", 0.3333, 0.1667, 0.2174], ["Ga", 0.5, 0.5, 0.2174], ["Ga", 0.6667, 0.8333, 0.2174], ["Ga", 0.5, 0.0, 0.2174], ["Ga", 0.6667, 0.3333, 0.2174], ["Ga", 0.8333, 0.6667, 0.2174], ["Ga", 0.8333, 0.1667, 0.2174], ["N", 0.1667, 0.6667, 0.2308], ["N", 0.3333, 1.0, 0.2308], ["N", 0.1667, 0.1667, 0.2308], ["N", 0.3333, 0.5, 0.2308], ["N", 0.5, 0.8333, 0.2308], ["N", 0.5, 0.3333, 0.2308], ["N", 0.6667, 0.6667, 0.2308], ["N", 0.8333, 1.0, 0.2308], ["N", 0.6667, 0.1667, 0.2308], ["N", 0.8333, 0.5, 0.2308], ["N", 0.0, 0.8333, 0.2308], ["N", 1.0, 0.3333, 0.2308], ["H", 0.3333, 1.0, 0.2522], ["H", 0.1667, 0.1667, 0.2522], ["H", 0.3333, 0.5, 0.2522], ["H", 0.5, 0.8333, 0.2522], ["H", 0.6667, 0.6667, 0.2522], ["H", 0.6667, 0.1667, 0.2522], ["H", 0.8333, 0.5, 0.2522], ["H", 0.0, 0.8333, 0.2522], ["H", 1.0, 0.3333, 0.2522], ["O", 0.4656, 0.0588, 0.8183], ["Al", 0.9972, 0.5786, 0.8837], ["Al", 0.3135, 0.6426, 0.8999], ["O", 0.2902, 0.479, 0.9126], ["Al", 0.509, 0.9586, 0.8944], ["Al", 0.1599, 0.6659, 0.9439], ["Al", 0.0731, 0.1634, 0.7474], ["N", 0.8752, 0.1602, 0.7582], ["N", 0.974, 0.7459, 0.8876], ["O", 0.5548, 0.9347, 0.7705], ["N", 0.8228, 0.1735, 0.9588], ["O", 0.716, 0.6053, 0.9141], ["Al", 0.3884, 0.9802, 0.6552], ["O", 0.6315, 0.8638, 0.7208], ["O", 0.9907, 0.0186, 0.6249], ["O", 0.4213, 0.3633, 0.6771], ["Al", 0.6378, 0.9832, 0.6964], ["N", 0.9755, 0.7477, 0.7392], ["Al", 0.2169, 0.3134, 0.8936], ["O", 0.4933, 0.5263, 0.7232], ["O", 0.1229, 0.266, 0.8616], ["Al", 0.3389, 0.4891, 0.9486], ["Al", 0.3603, 0.7722, 0.8457], ["Al", 0.2525, 0.3318, 0.6895], ["O", 0.6913, 0.2465, 0.7851], ["N", 0.5248, 0.9054, 0.8592], ["Al", 0.4098, 0.3533, 0.7401], ["Al", 0.8807, 0.4538, 0.6999], ["Al", 0.3607, 0.1441, 0.8965], ["Al", 0.4408, 0.5389, 0.8547], ["O", 0.2411, 0.836, 0.8487], ["N", 0.019, 0.4793, 0.6295], ["O", 0.4344, 0.6248, 0.7708], ["O", 0.8147, 0.932, 0.9177], ["O", 0.0249, 0.2002, 0.9113], ["O", 0.4915, 0.9048, 0.6721], ["Al", 0.3492, 0.5023, 0.6399], ["O", 0.954, 0.0138, 0.7249], ["O", 0.1313, 0.7963, 0.9592], ["Y", 0.6694, 0.0773, 0.8242], ["O", 0.2626, 0.4827, 0.6732], ["N", 0.7048, 0.3969, 0.6846], ["Al", 0.72, 0.9589, 0.7545], ["Al", 0.7171, 0.2699, 0.8881], ["N", 0.385, 0.3601, 0.8668], ["N", 0.6219, 0.1147, 0.7212], ["O", 0.0106, 0.474, 0.7886], ["N", 0.3256, 0.6566, 0.9596], ["O", 0.4254, 0.5217, 0.8188], ["Al", 0.0098, 0.3196, 0.6487], ["Y", 0.8194, 0.4754, 0.6439], ["O", 0.5188, 0.3124, 0.7221], ["O", 0.0246, 0.5686, 0.8433], ["Al", 0.7633, 0.2458, 0.7508], ["Al", 0.5893, 0.4691, 0.6991], ["Al", 0.8415, 0.0756, 0.8969], ["O", 0.1898, 0.3289, 0.962], ["Al", 0.823, 0.004, 0.951], ["Al", 0.3136, 0.0145, 0.8364], ["O", 0.7312, 0.5049, 0.859], ["Y", 0.1683, 0.6184, 0.6634], ["N", 0.9736, 0.6341, 0.6805], ["Al", 0.9105, 0.7264, 0.7036], ["Al", 0.6579, 0.5012, 0.9446], ["Al", 0.5542, 0.3615, 0.8581], ["Al", 0.1782, 0.8619, 0.8829], ["N", 0.4809, 0.4646, 0.6275], ["Al", 0.1113, 0.1731, 0.9401], ["O", 0.6594, 0.8572, 0.964], ["O", 0.3078, 0.1568, 0.8148], ["N", 0.3505, 0.6647, 0.6291], ["O", 0.5439, 0.259, 0.8888], ["Al", 0.4642, 0.0117, 0.749], ["O", 0.9105, 0.2304, 0.8186], ["O", 0.9727, 0.878, 0.6791], ["N", 0.6781, 0.1051, 0.9081], ["O", 0.7262, 0.6573, 0.7041], ["Y", 0.8123, 0.4211, 0.8219], ["O", 0.6201, 0.3124, 0.6252], ["N", 0.9936, 0.0137, 0.9601], ["Al", 0.9385, 0.5924, 0.7641], ["O", 0.0654, 0.0862, 0.8257], ["O", 0.359, 0.9799, 0.9033], ["O", 0.2327, 0.2776, 0.7255], ["N", 0.1589, 0.2937, 0.7807], ["O", 0.9088, 0.6978, 0.6266], ["O", 0.3031, 0.1643, 0.6267], ["O", 0.7185, 0.2482, 0.852], ["Al", 0.1596, 0.1285, 0.7949], ["O", 0.426, 0.129, 0.7651], ["Al", 0.1489, 0.1665, 0.6375], ["O", 0.4574, 0.1457, 0.6694], ["O", 0.3419, 0.6214, 0.8643], ["O", 0.2585, 0.2019, 0.9179], ["Al", 0.0237, 0.7869, 0.6554], ["O", 0.964, 0.3799, 0.68], ["O", 0.1735, 0.3345, 0.6248], ["O", 0.0968, 0.7339, 0.7842], ["N", 0.8772, 0.4148, 0.9032], ["O", 0.8034, 0.5629, 0.7877], ["O", 0.87, 0.1793, 0.6274], ["N", 0.497, 0.4897, 0.959], ["Al", 0.3365, 0.4537, 0.787], ["Al", 0.2313, 0.1958, 0.8475], ["Al", 0.9254, 0.876, 0.7522], ["N", 0.0979, 0.0094, 0.766], ["O", 0.7977, 0.0145, 0.6764], ["Al", 0.6278, 0.7034, 0.7293], ["N", 0.2408, 0.0557, 0.8672], ["O", 0.4534, 0.3968, 0.7747], ["O", 0.6129, 0.8199, 0.8152], ["O", 0.2069, 0.8519, 0.6517], ["Al", 0.4928, 0.8193, 0.9496], ["N", 0.1692, 0.6764, 0.9044], ["O", 0.8695, 0.4325, 0.7377], ["Y", 0.9189, 0.7982, 0.9314], ["Al", 0.7729, 0.6495, 0.8795], ["O", 0.6312, 0.6805, 0.8626], ["O", 0.2982, 0.8822, 0.7394], ["N", 0.0914, 0.1929, 0.6714], ["Al", 0.4701, 0.3037, 0.6447], ["Al", 0.9917, 0.2969, 0.7865], ["Y", 0.6344, 0.606, 0.7944], ["N", 0.8143, 0.0201, 0.8601], ["Al", 0.154, 0.8683, 0.7568], ["Al", 0.5717, 0.2243, 0.6991], ["Al", 0.8751, 0.3758, 0.9403], ["Al", 0.5048, 0.8347, 0.6379], ["Al", 0.1204, 0.6331, 0.8104], ["O", 0.4629, 0.9641, 0.6235], ["O", 0.0178, 0.5058, 0.9601], ["Al", 0.4713, 0.7712, 0.7906], ["O", 0.5742, 0.3516, 0.8212], ["O", 0.5075, 0.9861, 0.9609], ["N", 0.6861, 0.3329, 0.9549], ["Al", 0.9607, 0.0296, 0.689], ["N", 0.7401, 0.7986, 0.7612], ["O", 0.3115, 0.7127, 0.8106], ["O", 0.8073, 0.6383, 0.9635], ["Al", 0.6496, 0.1427, 0.9453], ["Al", 0.8237, 0.0076, 0.6391], ["Al", 0.9688, 0.1493, 0.8425], ["O", 0.468, 0.7982, 0.9134], ["Al", 0.4999, 0.2114, 0.7965], ["Al", 0.6569, 0.8498, 0.8529], ["N", 0.6703, 0.8648, 0.6258]]}, "definitions": "The barrier for holes is the channel's valence edge less the insulator's, and that for electrons is the insulator's conduction edge less the channel's. By our own rule, the glass's valence edge passes over one filled level for every 20 anions, which in oxides usually puts it 0.2 to 0.7 eV under the highest, and with nitrogen can put it further. Its conduction edge passes over up to as many empty levels that are spread over fewer than ten atoms.", "run_times": ["r²SCAN and HSE06 on the channel's crystal (4 atoms): 11 s on 16 vCPUs (Intel Xeon).", "melt, quench and vibrations of the glass with PET-MAD, 6 runs (129 atoms): 2,874 to 3,002 s each on 4 vCPUs (AMD EPYC).", "r²SCAN relaxation of the glass in the DFT code, 6 runs (129 atoms): 122 to 283 s each on 16 vCPUs (AMD EPYC).", "levels of the glass in the DFT code, once with HSE06 and twice with dielectric-dependent PBE0, 6 runs (129 atoms): 175 to 355 s each on 16 vCPUs (AMD EPYC).", "melt and quench of the insulator on the channel with PET-MAD, 10 runs (314 atoms): 881 to 1,999 s each on 16 vCPUs (AMD EPYC, Intel Xeon).", "r²SCAN relaxation of the stack in the DFT code, 10 runs (404 atoms): 421 to 1,087 s each on 16 vCPUs (Intel Xeon)."]}